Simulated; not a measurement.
{"formula": "LiSrAs", "space_group": "Pnma", "property": "elastic stiffness", "method": {"name": "r²SCAN, from the stresses under strains of about 1% with the atoms relaxed, at 0 K", "program": "dft", "known_error": "In our tests of r²SCAN on semiconductors and insulators without moments, the bulk modulus was typically 6% from the measured one (167 crystals), and the shear modulus 4%, mostly too high (57)."}, "notes": ["The constants are the independent ones, in Voigt's notation, with x along a and y in the plane of a and b.", "The first three moduli are a polycrystal's, as Hill's means of Reuss's and Voigt's bounds, and they give the sound speeds and the Debye temperature. The hydrostatic bulk modulus is a single crystal's, in the limit of zero pressure. The minimum conductivity is Cahill's estimate of what vibrations alone would carry in the same solid fully disordered, at high temperature, and isn't the crystal's.", "An elastically stable crystal can still have unstable vibrations.", "The remaining notes are on the crystal's structure and ground state.", "The gap in r²SCAN is typically 20 to 30% too narrow, by our tests."], "structure": {"cell": {"a": 7.632, "b": 4.512, "c": 8.086}, "sites": [["Li", "4c", 0.1533, 0.25, 0.0702], ["Sr", "4c", 0.0078, 0.25, 0.7036], ["As", "4c", 0.2764, 0.25, 0.4048]], "relaxed_in": "r²SCAN", "starting_structure": "a measured one from the Crystallography Open Database"}, "values": {"bulk_modulus_GPa": 41.7, "shear_modulus_GPa": 29.2, "young_modulus_GPa": 71.1, "poisson_ratio": 0.22, "elastically_stable": true, "elastic_constants_GPa": {"C11": 81.0, "C12": 19.2, "C13": 27.7, "C22": 96.9, "C23": 34.4, "C33": 47.6, "C44": 42.5, "C55": 30.9, "C66": 39.5}, "density_g_per_cm3": 4.04, "hydrostatic_bulk_modulus_GPa": 40.3, "bulk_modulus_bounds_GPa": [40.3, 43.1], "shear_modulus_bounds_GPa": [26.2, 32.2], "universal_anisotropy_index": 1.2, "bulk_over_shear_modulus": 1.43, "young_moduli_along_x_y_z_GPa": [64.9, 72.0, 29.7], "linear_compressibilities_along_x_y_z_per_TPa": [6.49, 3.92, 14.4], "longitudinal_sound_speed_km_per_s": 4.47, "transverse_sound_speed_km_per_s": 2.69, "mean_sound_speed_km_per_s": 2.97, "debye_temperature_K": 310, "minimum_lattice_thermal_conductivity_W_per_m_K": 0.67}, "ground_state": {"method": "r²SCAN", "program": "dft", "energy_above_hull_meV_per_atom": 0, "magnetic_order": "none"}, "run_times": {"this_property": ["r²SCAN relaxation in a fixed cell for the elastic constants, 6 runs (12 atoms, 72 k-points): from 7 s (4 steps) to 12 s (3 steps) on 16 vCPUs (AMD EPYC), summing to 52 s.", "r²SCAN relaxation in a fixed cell for the elastic constants (12 atoms, 72 k-points, 2 steps): 13 s on 4 vCPUs (Intel Xeon 6975P-C).", "Together these used 15 vCPU-minutes."]}}